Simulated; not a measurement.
{"series": "added HX (2.6 per nm², or 1/3 for each (1×1) cell of the unreconstructed face), on Si(111), with one H on each top Si atom", "what_changes": "the halogen X", "about": "These values are gathered from the members' own records, and the series may have further members that aren't given here. A pair of members is compared in the methods that have both. The methods disagree on it if two put it in opposite orders, each by more than any stated margin, and it's otherwise too close to tell if one is within that margin. Signs are counted likewise. A percentage is null where the mean size is within the margin. Agreement between methods doesn't show that they're right.", "quantities": [{"quantity": "the mean energy of HX(g) → HX(surface, split or whole), in eV", "methods_and_checks": ["r²SCAN+rVV10, on the lowest structures that a search on learned potentials and DFT's relaxations found. A mean or a change counts from the starting surface. RPBE, rev-vdW-DF2 and HSE06 are single points on the r²SCAN+rVV10 structures and lattice, and of those only rev-vdW-DF2 has dispersion. The cell keeps the untreated lattice, so a modified layer can be strained. Energies have no zero-point, thermal or spin–orbit terms, and none is a barrier. Against measurements, r²SCAN+rVV10 overbound atoms on metals by a mean 12% of their bonds (28% for halogens), where RPBE erred by 5%, and its shifts of levels were off by 38%. Both missed our marks. No binding energy was checked on a semiconductor."], "members": [{"member": "F", "note": "Back bonds broken in the cell: 3. Added atoms that lie beneath a neighbour: 0. Atoms other than H, N, O, S and halogens that lie over 1.2 Å from the starting places that they best match: 1 Si (up to 4.1 Å; 1 lifted by over 1.5 Å, and at most 3.2). Still whole: 0 of the 3 HF.", "r²SCAN+rVV10": -1.14, "RPBE": -0.76, "rev-vdW-DF2": -1.03, "HSE06": -0.93}, {"member": "Cl", "note": "Back bonds broken in the cell: 3. Added atoms that lie beneath a neighbour: 0. Atoms other than H, N, O, S and halogens that lie over 1.2 Å from the starting places that they best match: 1 Si (up to 4.0 Å; 1 lifted by over 1.5 Å, and at most 3.2). Still whole: 0 of the 3 HCl.", "r²SCAN+rVV10": -0.67, "RPBE": -0.26, "rev-vdW-DF2": -0.61, "HSE06": -0.45}], "agreement": {"margin": 0.03, "all methods": {"on_each_member's_sign": {"agree": 2, "disagree": 0}, "on_each_pair's_order": {"agree": 1, "disagree": 0}}, "RPBE against r²SCAN+rVV10": {"on_each_member's_sign": {"agree": 2, "disagree": 0}, "on_each_pair's_order": {"agree": 1, "disagree": 0}, "mean_difference": 0.395, "mean_absolute_difference_as_percent_of_the_mean_size": 43.6, "mean_absolute_difference_in_changes_between_members_as_percent_of_their_mean_size": 6.4}, "rev-vdW-DF2 against r²SCAN+rVV10": {"on_each_member's_sign": {"agree": 2, "disagree": 0}, "on_each_pair's_order": {"agree": 1, "disagree": 0}, "mean_difference": 0.085, "mean_absolute_difference_as_percent_of_the_mean_size": 9.4, "mean_absolute_difference_in_changes_between_members_as_percent_of_their_mean_size": 10.6}, "HSE06 against r²SCAN+rVV10": {"on_each_member's_sign": {"agree": 2, "disagree": 0}, "on_each_pair's_order": {"agree": 1, "disagree": 0}, "mean_difference": 0.215, "mean_absolute_difference_as_percent_of_the_mean_size": 23.8, "mean_absolute_difference_in_changes_between_members_as_percent_of_their_mean_size": 2.1}}}, {"quantity": "the rise of the vacuum level over the slab's inside, in eV", "methods_and_checks": ["r²SCAN+rVV10, on the lowest structures that a search on learned potentials and DFT's relaxations found. A mean or a change counts from the starting surface. RPBE, rev-vdW-DF2 and HSE06 are single points on the r²SCAN+rVV10 structures and lattice, and of those only rev-vdW-DF2 has dispersion. The cell keeps the untreated lattice, so a modified layer can be strained. Energies have no zero-point, thermal or spin–orbit terms, and none is a barrier. Against measurements, r²SCAN+rVV10 overbound atoms on metals by a mean 12% of their bonds (28% for halogens), where RPBE erred by 5%, and its shifts of levels were off by 38%. Both missed our marks. No binding energy was checked on a semiconductor. A rebuilt layer's shift of levels depends on the structure that its search ended in, which all the methods share. In 76 such layers a second search moved it by a mean 22% (0.24 eV) in r²SCAN+rVV10, and by up to 2 eV, with a change of sign. It moved 78 plain overlayers' shifts by a mean 4%, and seven of those by 0.05 to 0.5 eV."], "members": [{"member": "F", "r²SCAN+rVV10": 0.51, "RPBE": 0.49, "rev-vdW-DF2": 0.5, "HSE06": 0.55}, {"member": "Cl", "r²SCAN+rVV10": 0.38, "RPBE": 0.37, "rev-vdW-DF2": 0.37, "HSE06": 0.41}], "agreement": {"margin": 0.03, "all methods": {"on_each_member's_sign": {"agree": 2, "disagree": 0}, "on_each_pair's_order": {"agree": 1, "disagree": 0}}, "RPBE against r²SCAN+rVV10": {"on_each_member's_sign": {"agree": 2, "disagree": 0}, "on_each_pair's_order": {"agree": 1, "disagree": 0}, "mean_difference": -0.015, "mean_absolute_difference_as_percent_of_the_mean_size": 3.4, "mean_absolute_difference_in_changes_between_members_as_percent_of_their_mean_size": 7.7}, "rev-vdW-DF2 against r²SCAN+rVV10": {"on_each_member's_sign": {"agree": 2, "disagree": 0}, "on_each_pair's_order": {"agree": 1, "disagree": 0}, "mean_difference": -0.01, "mean_absolute_difference_as_percent_of_the_mean_size": 2.2, "mean_absolute_difference_in_changes_between_members_as_percent_of_their_mean_size": 0.0}, "HSE06 against r²SCAN+rVV10": {"on_each_member's_sign": {"agree": 2, "disagree": 0}, "on_each_pair's_order": {"agree": 1, "disagree": 0}, "mean_difference": 0.035, "mean_absolute_difference_as_percent_of_the_mean_size": 7.9, "mean_absolute_difference_in_changes_between_members_as_percent_of_their_mean_size": 7.7}}}, {"quantity": "the energy to take off SiX₃(g), in eV", "methods_and_checks": ["r²SCAN+rVV10. Each value is one local removal from the lowest structure that a search found, with ligands from within 5 Å. What stays behind was only relaxed, so a value is an upper bound, and can jump by several eV between members with the atom that was within reach and how well its hole heals. All the methods share those structures, so their agreement doesn't make such a jump a trend in etching. None has been checked against a measurement. RPBE, rev-vdW-DF2 and HSE06 are single points on the r²SCAN+rVV10 structures and lattice, and of those only rev-vdW-DF2 has dispersion. The cell keeps the untreated lattice, so a modified layer can be strained. Energies have no zero-point, thermal or spin–orbit terms, and none is a barrier."], "members": [{"member": "F", "note": "Bonds cut: 1 Si–Si. It had 3 of its 3 ligands already.", "r²SCAN+rVV10": 3.08, "RPBE": 2.56, "rev-vdW-DF2": 3.05, "HSE06": 2.95}, {"member": "Cl", "note": "Bonds cut: 1 Si–Si. It had 3 of its 3 ligands already.", "r²SCAN+rVV10": 2.9, "RPBE": 2.06, "rev-vdW-DF2": 2.92, "HSE06": 2.59}], "agreement": {"margin": 0.03, "all methods": {"on_each_member's_sign": {"agree": 2, "disagree": 0}, "on_each_pair's_order": {"agree": 1, "disagree": 0}}, "RPBE against r²SCAN+rVV10": {"on_each_member's_sign": {"agree": 2, "disagree": 0}, "on_each_pair's_order": {"agree": 1, "disagree": 0}, "mean_difference": -0.68, "mean_absolute_difference_as_percent_of_the_mean_size": 22.7, "mean_absolute_difference_in_changes_between_members_as_percent_of_their_mean_size": 177.8}, "rev-vdW-DF2 against r²SCAN+rVV10": {"on_each_member's_sign": {"agree": 2, "disagree": 0}, "on_each_pair's_order": {"agree": 1, "disagree": 0}, "mean_difference": -0.005, "mean_absolute_difference_as_percent_of_the_mean_size": 0.8, "mean_absolute_difference_in_changes_between_members_as_percent_of_their_mean_size": 27.8}, "HSE06 against r²SCAN+rVV10": {"on_each_member's_sign": {"agree": 2, "disagree": 0}, "on_each_pair's_order": {"agree": 1, "disagree": 0}, "mean_difference": -0.22, "mean_absolute_difference_as_percent_of_the_mean_size": 7.4, "mean_absolute_difference_in_changes_between_members_as_percent_of_their_mean_size": 100.0}}}, {"quantity": "the energy to take off SiX₂(g), in eV", "methods_and_checks": ["r²SCAN+rVV10. Each value is one local removal from the lowest structure that a search found, with ligands from within 5 Å. What stays behind was only relaxed, so a value is an upper bound, and can jump by several eV between members with the atom that was within reach and how well its hole heals. All the methods share those structures, so their agreement doesn't make such a jump a trend in etching. None has been checked against a measurement. RPBE, rev-vdW-DF2 and HSE06 are single points on the r²SCAN+rVV10 structures and lattice, and of those only rev-vdW-DF2 has dispersion. The cell keeps the untreated lattice, so a modified layer can be strained. Energies have no zero-point, thermal or spin–orbit terms, and none is a barrier."], "members": [{"member": "F", "note": "Bonds cut: 1 Si–Si and 1 Si–F. It had 2 of its 2 ligands already.", "r²SCAN+rVV10": 2.23, "RPBE": 1.52, "rev-vdW-DF2": 1.85, "HSE06": 1.92}, {"member": "Cl", "note": "Bonds cut: 1 Si–Si and 1 Si–Cl. It had 2 of its 2 ligands already.", "r²SCAN+rVV10": 1.96, "RPBE": 1.06, "rev-vdW-DF2": 1.66, "HSE06": 1.54}], "agreement": {"margin": 0.03, "all methods": {"on_each_member's_sign": {"agree": 2, "disagree": 0}, "on_each_pair's_order": {"agree": 1, "disagree": 0}}, "RPBE against r²SCAN+rVV10": {"on_each_member's_sign": {"agree": 2, "disagree": 0}, "on_each_pair's_order": {"agree": 1, "disagree": 0}, "mean_difference": -0.805, "mean_absolute_difference_as_percent_of_the_mean_size": 38.4, "mean_absolute_difference_in_changes_between_members_as_percent_of_their_mean_size": 70.4}, "rev-vdW-DF2 against r²SCAN+rVV10": {"on_each_member's_sign": {"agree": 2, "disagree": 0}, "on_each_pair's_order": {"agree": 1, "disagree": 0}, "mean_difference": -0.34, "mean_absolute_difference_as_percent_of_the_mean_size": 16.2, "mean_absolute_difference_in_changes_between_members_as_percent_of_their_mean_size": 29.6}, "HSE06 against r²SCAN+rVV10": {"on_each_member's_sign": {"agree": 2, "disagree": 0}, "on_each_pair's_order": {"agree": 1, "disagree": 0}, "mean_difference": -0.365, "mean_absolute_difference_as_percent_of_the_mean_size": 17.4, "mean_absolute_difference_in_changes_between_members_as_percent_of_their_mean_size": 40.7}}}]}